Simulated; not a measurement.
{"material": "amorphous SiO₂/largely crystalline HfO₂ with an oxide layer of 50% La and 50% U", "family": "dipole layers between amorphous silica and largely crystalline hafnia", "design": {"dopant": "U", "codopant": "La", "share": 50}, "added_cations_1e14_per_cm2": {"La": 3.63, "U": 3.63}, "method": "Learned potentials made this structure. NEP89 quenched the two films, and PET-MAD relaxed them, and then, with every mass set to 25 u, melted the middle of the stack at 5000 K, held it at 3200 K for 4.5 ps, cooled it to 1400 K in 9 ps and then to 100 K, and relaxed it. r²SCAN at 500 eV (PAW, Γ point, dipole correction) then relaxed it for up to 12 steps, towards 0.12 eV/Å. Atoms tagged 0 stayed where the potentials put them, and those tagged 2 moved as one body. The undoped stacks' and crystalline oxides' values were calculated beforehand in the DFT code, with the same PAW files. A threshold shift is the vacuum step of a blank, which is the same stack with a layer of HfO₂, less this stack's.", "check_against_measurements": "This method missed its check: for six elements, differences between mean shifts were 0.32 V off, where 0.25 was allowed and predicting no change gives 0.44. That supports a large change's direction, and not its size. The other quantities are unchecked. No measured shift was compared for U.", "limits": "There is no silicon channel, gate metal or fixed charge, and the layer was put at the interface by hand. The potentials have no explicit long-range electrostatics. PET-MAD's energies favour large dipoles more than r²SCAN's do, so it probably exaggerates differences between layers. The slab's free faces can set its gap. The melt's height is fixed by an assumed volume for each oxide, which the added thickness mostly repeats.", "note": "This is one small glass. Its step scatters from glass to glass by 0.6 to 1.2 V, depending on the layer, so only the mean of many is a prediction. A state's shares are as the DFT code divides it among the atoms, and another division would give other shares.", "zero_of_the_shifts": "The blank only adds HfO₂ to HfO₂, which should shift nothing, yet its vacuum step lies 0.26 ± 0.05 V from that of the stack with no layer, for an unknown cause. So the zero of these shifts is unsure by about that much, and those from the blank were mostly more negative than the measured ones.", "threshold_shift_of_all_cells_V": {"mean": -0.339, "standard_error": 0.064, "cells": 125, "mean_from_the_stack_with_no_layer": -0.081}, "r2SCAN": {"vacuum_step_hafnia_less_silica_eV": -2.01, "slab_gap_eV": 1.391, "highest_filled_state_shares": {"O": 0.95, "Si": 0.03, "Hf": 0.0, "U": 0.01, "La": 0.01}, "lowest_empty_state_shares": {"O": 0.11, "Si": 0.0, "Hf": 0.0, "U": 0.88, "La": 0.0}, "threshold_shift_V": 0.908, "largest_force_left_eV_per_angstrom": 0.134, "dopants": {"La": {"effective_coordination_number": 4.99, "oxygen_bond_angstrom": 2.396, "share_of_its_oxygens_on_Si": 0.3, "share_of_its_oxygens_on_Hf": 0.48}, "U": {"effective_coordination_number": 4.16, "oxygen_bond_angstrom": 1.99, "share_of_its_oxygens_on_Si": 0.24, "share_of_its_oxygens_on_Hf": 0.41}}, "Si_O_Si_bridges": 43, "oxygens_on_one_Si": 11, "O_O_bonds": 0}, "structure_from_the_learned_potentials": {"cell_angstrom": [10.5, 10.5, 30.0], "elements": "O Si O Si O O Si Si O Si O Si O O O O Si O O O O Si Si O O O Si O O O O O Si O O O O Si O O O O Si O O Si Si Si O O O Si O O Si O O O O O O Si Si O O O O O Si Si Si Si O O O O O Hf O Hf O Hf O O O O Hf O O O Hf O O O Hf Hf O O O O O Hf O O O Hf O O O O O Hf Hf Hf Hf Hf Hf O O Hf O O O O Hf Hf O Hf O O Hf O Hf O O O O Hf Hf Hf O O O O O U La O U O O O La O O U O La O O O La O O O O U O O O", "tags": "11000111100000111010100001100110101010001001010000001100100111111111110012121112111122121221121111122122122212211212212221221212222211112212121111111111111111111111111111", "positions_angstrom": [[4.308, 9.086, 14.496], [6.678, 1.999, 11.13], [5.775, 4.204, 5.528], [0.482, 7.724, 6.171], [7.397, 4.171, 7.538], [2.868, 3.541, 9.849], [5.641, 9.755, 11.032], [4.366, 9.905, 15.906], [0.138, 0.225, 18.578], [7.151, 4.893, 6.091], [1.87, 5.605, 8.407], [2.647, 4.184, 8.417], [4.549, 8.046, 6.429], [10.038, 4.964, 7.403], [6.916, 2.531, 9.619], [6.138, 5.542, 10.859], [6.211, 6.862, 9.897], [0.224, 9.252, 5.627], [7.676, 7.551, 9.552], [6.677, 8.81, 7.542], [2.481, 2.178, 11.998], [1.114, 0.074, 6.08], [10.056, 5.0, 5.772], [2.691, 8.866, 8.332], [0.391, 0.531, 7.448], [5.534, 0.559, 15.988], [2.724, 3.66, 11.438], [0.072, 7.45, 7.747], [1.223, 1.496, 5.298], [10.253, 5.767, 9.905], [0.098, 1.213, 12.103], [8.544, 4.627, 5.267], [2.71, 9.296, 9.93], [0.797, 4.043, 5.291], [2.008, 10.269, 13.04], [3.434, 2.932, 5.583], [6.873, 10.058, 9.938], [5.918, 7.465, 7.06], [4.088, 4.281, 7.682], [10.306, 6.548, 5.289], [7.52, 3.402, 20.106], [8.363, 1.619, 7.633], [0.286, 5.98, 8.427], [9.679, 3.584, 11.158], [2.669, 10.062, 6.133], [9.314, 7.121, 13.423], [9.507, 0.617, 8.255], [7.537, 9.067, 8.888], [5.611, 6.534, 8.353], [2.092, 7.518, 6.119], [8.942, 9.605, 8.36], [4.738, 3.371, 6.485], [8.147, 1.451, 11.712], [9.814, 1.369, 9.655], [7.131, 2.637, 8.023], [1.788, 3.089, 7.545], [10.042, 6.142, 12.357], [5.706, 2.26, 7.256], [6.842, 6.506, 6.123], [10.055, 6.796, 14.839], [4.165, 9.858, 10.32], [9.585, 1.971, 11.112], [5.618, 4.635, 12.124], [7.367, 2.792, 15.301], [6.446, 3.274, 12.064], [10.443, 5.977, 18.747], [5.564, 0.927, 11.454], [1.767, 0.102, 10.356], [1.669, 0.776, 11.845], [10.462, 5.005, 11.309], [1.808, 2.898, 5.907], [3.081, 8.616, 6.767], [3.904, 5.029, 19.021], [1.961, 9.079, 24.729], [4.727, 8.768, 17.005], [5.461, 9.077, 24.725], [0.623, 4.851, 16.44], [0.264, 6.935, 20.539], [6.358, 9.437, 12.599], [3.712, 2.68, 24.291], [5.542, 0.144, 21.106], [3.367, 8.539, 18.448], [4.182, 7.034, 12.998], [7.99, 5.457, 16.136], [3.714, 4.149, 22.9], [7.213, 4.148, 22.909], [8.818, 9.813, 18.64], [1.97, 6.636, 24.673], [2.036, 7.523, 17.209], [0.211, 4.152, 22.912], [7.21, 2.675, 24.295], [8.554, 0.194, 16.69], [5.476, 5.48, 21.07], [8.96, 6.635, 24.68], [3.643, 1.1, 20.444], [0.455, 1.316, 20.304], [7.255, 0.754, 18.776], [4.047, 3.938, 15.906], [1.796, 5.449, 21.125], [1.965, 3.828, 24.721], [7.215, 1.423, 22.709], [3.548, 6.275, 20.595], [3.719, 6.677, 22.715], [0.203, 1.426, 22.714], [1.03, 2.214, 16.618], [5.464, 5.266, 23.197], [0.209, 9.398, 22.915], [7.214, 6.676, 22.718], [5.881, 5.134, 13.659], [3.71, 9.397, 22.908], [8.959, 3.826, 24.729], [6.98, 1.514, 16.883], [5.878, 4.38, 15.586], [3.712, 7.928, 24.301], [0.295, 6.84, 16.754], [0.211, 7.931, 24.308], [8.961, 5.267, 23.204], [7.21, 5.806, 18.778], [5.462, 1.383, 24.661], [7.211, 7.928, 24.305], [3.71, 1.422, 22.709], [2.229, 2.244, 19.567], [7.213, 9.395, 22.91], [5.462, 6.633, 24.674], [5.778, 4.25, 19.339], [0.21, 2.679, 24.299], [4.694, 7.69, 19.687], [5.462, 0.011, 23.192], [0.213, 6.678, 22.723], [8.959, 9.079, 24.733], [1.96, 0.015, 23.198], [5.458, 3.825, 24.721], [9.098, 4.47, 19.371], [9.815, 3.955, 13.943], [9.204, 8.013, 17.354], [8.914, 0.486, 20.776], [1.959, 1.387, 24.665], [8.959, 0.015, 23.198], [7.015, 1.484, 20.616], [1.964, 5.268, 23.199], [9.924, 1.369, 14.857], [8.957, 1.384, 24.672], [7.049, 8.587, 18.417], [10.273, 3.127, 20.019], [0.463, 9.181, 15.651], [5.781, 7.675, 13.736], [8.424, 10.366, 13.774], [9.34, 8.336, 20.088], [7.266, 7.198, 16.966], [4.037, 4.338, 12.034], [2.195, 8.096, 10.882], [9.734, 8.664, 13.084], [1.938, 8.073, 13.046], [5.151, 2.505, 20.122], [9.004, 3.253, 17.469], [0.75, 0.41, 16.177], [2.087, 7.707, 19.982], [6.991, 7.492, 20.558], [7.714, 6.928, 13.235], [5.543, 7.996, 10.833], [9.079, 5.643, 21.023], [2.52, 3.831, 17.562], [1.921, 0.192, 21.156], [7.081, 8.483, 15.145], [5.626, 6.385, 16.034], [1.495, 4.681, 11.732], [9.493, 3.603, 15.651], [2.882, 0.038, 16.215], [6.112, 3.358, 17.527], [3.548, 10.377, 18.961]]}, "structure_after_r2SCAN": {"cell_angstrom": [10.5, 10.5, 30.0], "elements": "O Si O Si O O Si Si O Si O Si O O O O Si O O O O Si Si O O O Si O O O O O Si O O O O Si O O O O Si O O Si Si Si O O O Si O O Si O O O O O O Si Si O O O O O Si Si Si Si O O O O O Hf O Hf O Hf O O O O Hf O O O Hf O O O Hf Hf O O O O O Hf O O O Hf O O O O O Hf Hf Hf Hf Hf Hf O O Hf O O O O Hf Hf O Hf O O Hf O Hf O O O O Hf Hf Hf O O O O O U La O U O O O La O O U O La O O O La O O O O U O O O", "tags": "11000111100000111010100001100110101010001001010000001100100111111111110012121112111122121221121111122122122212211212212221221212222211112212121111111111111111111111111111", "positions_angstrom": [[3.983, 8.944, 14.322], [6.649, 2.091, 11.109], [5.775, 4.204, 5.528], [0.482, 7.724, 6.171], [7.397, 4.171, 7.538], [2.86, 3.532, 9.847], [5.573, 9.884, 10.97], [3.863, 9.788, 15.725], [-0.423, 0.225, 18.525], [7.151, 4.893, 6.091], [1.87, 5.605, 8.407], [2.647, 4.184, 8.417], [4.549, 8.046, 6.429], [10.038, 4.964, 7.403], [6.939, 2.617, 9.62], [6.006, 5.582, 10.869], [6.166, 6.884, 9.897], [0.224, 9.252, 5.627], [7.638, 7.567, 9.59], [6.677, 8.81, 7.542], [2.364, 2.139, 11.974], [1.114, 0.074, 6.08], [10.056, 5.0, 5.772], [2.691, 8.866, 8.332], [0.391, 0.531, 7.448], [4.982, 0.483, 15.884], [2.666, 3.609, 11.426], [0.072, 7.45, 7.747], [1.223, 1.496, 5.298], [10.223, 5.739, 9.89], [-0.004, 1.137, 12.115], [8.544, 4.627, 5.267], [2.641, 9.29, 9.912], [0.797, 4.043, 5.291], [1.939, 10.209, 12.958], [3.434, 2.932, 5.583], [6.834, 10.079, 9.904], [5.918, 7.465, 7.06], [4.088, 4.281, 7.682], [10.306, 6.548, 5.289], [6.891, 3.448, 19.96], [8.363, 1.619, 7.633], [0.286, 5.98, 8.427], [9.649, 3.54, 11.167], [2.669, 10.062, 6.133], [9.171, 7.148, 13.206], [9.507, 0.617, 8.255], [7.537, 9.067, 8.888], [5.611, 6.534, 8.353], [2.092, 7.518, 6.119], [8.942, 9.605, 8.36], [4.738, 3.371, 6.485], [8.074, 1.455, 11.694], [9.797, 1.354, 9.66], [7.131, 2.637, 8.023], [1.788, 3.089, 7.545], [9.948, 6.044, 12.334], [5.706, 2.26, 7.256], [6.842, 6.506, 6.123], [9.828, 6.958, 14.678], [4.095, 9.864, 10.31], [9.53, 1.938, 11.108], [5.54, 4.644, 12.117], [6.824, 2.852, 15.256], [6.473, 3.349, 12.084], [9.835, 6.007, 18.659], [5.475, 1.06, 11.315], [1.69, 0.096, 10.304], [1.576, 0.729, 11.803], [10.43, 4.956, 11.274], [1.808, 2.898, 5.907], [3.081, 8.616, 6.767], [3.304, 5.126, 18.858], [1.337, 9.123, 24.605], [4.148, 8.662, 16.867], [4.837, 9.121, 24.601], [0.195, 4.824, 16.348], [-0.344, 6.984, 20.43], [6.187, 9.596, 12.56], [3.088, 2.724, 24.167], [4.921, 0.193, 20.977], [2.752, 8.62, 18.313], [3.996, 6.951, 12.768], [8.013, 5.712, 16.248], [3.09, 4.193, 22.776], [6.589, 4.192, 22.785], [8.224, 9.895, 18.631], [1.346, 6.68, 24.549], [1.298, 7.758, 17.08], [-0.413, 4.196, 22.788], [6.587, 2.719, 24.172], [8.045, 0.305, 16.628], [4.848, 5.517, 20.936], [8.337, 6.679, 24.556], [3.035, 1.139, 20.33], [-0.127, 1.394, 20.235], [6.611, 0.801, 18.663], [3.402, 3.881, 15.514], [1.182, 5.516, 21.0], [1.341, 3.872, 24.597], [6.591, 1.467, 22.585], [2.925, 6.344, 20.461], [3.096, 6.721, 22.591], [-0.42, 1.47, 22.59], [0.551, 2.142, 16.838], [4.84, 5.31, 23.073], [-0.415, 9.442, 22.791], [6.59, 6.72, 22.594], [5.725, 5.229, 13.637], [3.086, 9.441, 22.784], [8.335, 3.871, 24.605], [6.408, 1.48, 16.761], [5.234, 4.272, 15.445], [3.089, 7.972, 24.178], [-0.325, 6.794, 16.659], [-0.413, 7.975, 24.184], [8.337, 5.312, 23.081], [6.629, 5.856, 18.68], [4.838, 1.428, 24.537], [6.587, 7.972, 24.181], [3.086, 1.466, 22.585], [1.618, 2.31, 19.524], [6.589, 9.439, 22.787], [4.839, 6.677, 24.55], [5.171, 4.311, 19.217], [-0.414, 2.724, 24.175], [4.066, 7.794, 19.606], [4.838, 0.055, 23.068], [-0.411, 6.722, 22.599], [8.335, 9.123, 24.609], [1.336, 0.059, 23.074], [4.835, 3.869, 24.598], [8.5, 4.515, 19.283], [9.206, 4.066, 13.936], [8.673, 8.147, 17.236], [8.281, 0.523, 20.629], [1.336, 1.432, 24.542], [8.336, 0.059, 23.075], [6.377, 1.55, 20.496], [1.34, 5.312, 23.075], [9.562, 1.516, 14.855], [8.333, 1.428, 24.548], [6.498, 8.635, 18.321], [9.637, 3.185, 20.0], [-0.286, 9.465, 15.27], [5.573, 7.702, 13.4], [8.387, 10.31, 13.617], [8.713, 8.379, 20.01], [6.802, 7.245, 16.898], [3.998, 4.203, 12.072], [2.128, 8.083, 10.844], [9.64, 8.635, 12.738], [1.765, 8.038, 13.008], [4.522, 2.578, 20.019], [8.425, 3.247, 17.424], [0.216, 0.42, 16.236], [1.468, 7.758, 19.831], [6.35, 7.542, 20.462], [7.567, 7.059, 12.988], [5.527, 8.037, 10.878], [8.457, 5.691, 20.919], [2.093, 3.818, 17.387], [1.325, 0.217, 21.034], [6.694, 8.369, 15.03], [5.272, 6.159, 16.148], [1.457, 4.656, 11.724], [8.957, 3.637, 15.629], [2.338, -0.121, 15.971], [5.378, 3.366, 17.383], [2.934, 10.473, 18.77]]}, "run_times": ["melt and quench of 2 cells with the learned potential PET-MAD, 64 runs (170 atoms): 2,102 to 7,234 s each on 4 vCPUs (AMD EPYC, Intel Xeon).", "r²SCAN relaxation, 128 runs (170 atoms): 391 to 4,549 s each on 16 vCPUs (AMD EPYC, Intel Xeon).", "HSE06 single point, 4 runs (170 atoms): 601 to 2,364 s each on 16 vCPUs (AMD EPYC, Intel Xeon)."]}